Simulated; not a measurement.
{"formula": "Rb4CdSi2O7", "space_group": "P-1", "property": "Bader charges", "method": {"name": "r²SCAN, with Bader's analysis of the density", "program": "our DFT code", "known_error": "In our tests on over 100 crystals, our DFT code's and VASP's mean charges of an element differed by 0.01 e in the median, and by about 0.3 e at most, in perchlorates, where our DFT code's match a calculation with all the electrons."}, "notes": ["Sites are numbered by element in the order of the structure's list, and are given only where an element's atoms differ by 0.05 e or more.", "A Bader charge is not an oxidation state: in a salt it's usually smaller, and in an alloy it also counts how the atoms share the space.", "Our own script averages the atoms' charges, and gives any maximum of the density on a bond between two like atoms of a non-metal or metalloid to those atoms.", "The remaining notes are on the crystal's structure and ground state.", "The gap in r²SCAN is typically 20 to 30% too narrow, by our tests."], "values": {"mean_charges_e": {"Rb": 0.86, "Cd": 1.2, "Si": 3.29, "O": -1.6}, "charges_of_unlike_sites_e": {"O1": -1.72, "O2": -1.55, "O3": -1.64, "O4": -1.56}, "mean_basin_volumes_Å3": {"Rb": 26.4, "Cd": 21.1, "Si": 2.9, "O": 18.4}}, "structure": {"cell": {"a": 6.478, "b": 6.789, "c": 7.095, "alpha": 110.65, "beta": 102.29, "gamma": 104.03}, "sites": [["Rb", "2i", 0.1895, 0.4386, 0.7816], ["Rb", "2i", 0.401, 0.9514, 0.7048], ["Cd", "1a", 0, 0, 0], ["Si", "2i", 0.2909, 0.4321, 0.282], ["O", "1h", 0.5, 0.5, 0.5], ["O", "2i", 0.0567, 0.2842, 0.2981], ["O", "2i", 0.2821, 0.6564, 0.2587], ["O", "2i", 0.3362, 0.2515, 0.0809]], "relaxed_in": "r²SCAN", "starting_structure": "a calculated one from the Open Quantum Materials Database"}, "ground_state": {"method": "r²SCAN", "program": "our DFT code", "energy_above_hull_meV_per_atom": 55, "magnetic_order": "none"}, "notes_on_the_results": {"notes": ["The basins leave out 2% of the cell, where the density is under 0.001 electrons per bohr³."]}, "run_times": {"this_property": ["Our DFT code, r²SCAN single point with Bader charges (14 atoms, 150 k-points): 10 s on 16 vCPUs (Intel Xeon)."]}}